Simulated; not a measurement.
{"formula": "Na4Sr2SiP4", "space_group": "Cc", "property": "Bader charges", "method": {"name": "r²SCAN, with Bader's analysis of the density", "program": "our DFT code", "known_error": "In our tests on over 100 crystals, our DFT code's and VASP's mean charges of an element differed by 0.01 e in the median, and by about 0.3 e at most, in perchlorates, where our DFT code's match a calculation with all the electrons."}, "notes": ["A Bader charge is not an oxidation state: in a salt it's usually smaller, and in an alloy it also counts how the atoms share the space.", "Our own script averages the atoms' charges, and gives any maximum of the density on a bond between two like atoms of a non-metal or metalloid to those atoms.", "The remaining notes are on the crystal's structure and ground state.", "The gap in r²SCAN is typically 20 to 30% too narrow, by our tests."], "values": {"mean_charges_e": {"Na": 0.82, "Sr": 1.4, "Si": 1.7, "P": -1.95}, "mean_basin_volumes_Å3": {"Na": 11.0, "Sr": 19.7, "Si": 10.2, "P": 43.4}}, "structure": {"cell": {"a": 9.253, "b": 16.032, "c": 7.284, "beta": 90.68}, "sites": [["Na", "4a", 0, 0.0712, 0], ["Na", "4a", 0.0854, 0.4231, 0.5352], ["Na", "4a", 0.0846, 0.2359, 0.699], ["Na", "4a", 0.301, 0.3542, 0.0236], ["Sr", "4a", 0.0038, 0.2608, 0.1962], ["Sr", "4a", 0.2892, 0.0264, 0.6943], ["Si", "4a", 0.2989, 0.1673, 0.3104], ["P", "4a", 0.0884, 0.0985, 0.4012], ["P", "4a", 0.2912, 0.3018, 0.4074], ["P", "4a", 0.2936, 0.1629, 0.9937], ["P", "4a", 0.5001, 0.0969, 0.4147]], "relaxed_in": "r²SCAN", "starting_structure": "a calculated one from the Materials Project"}, "ground_state": {"method": "r²SCAN", "program": "our DFT code", "energy_above_hull_meV_per_atom": 0, "magnetic_order": "none"}, "run_times": {"this_property": ["Our DFT code, r²SCAN single point with Bader charges (22 atoms, 80 k-points): 22 s on 16 vCPUs (Intel Xeon)."]}}